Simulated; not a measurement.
{"formula": "SrScHfPt2", "space_group": "I-4m2", "property": "optical response and colour of a metal", "method": {"name": "r²SCAN", "program": "dft", "known_error": "In our tests on 21 metals, its reflectance near 633 nm missed the measured one by 4 percentage points in the median, but by 19 to 28 in copper, TiN and AuAl₂, and in an earlier test by 38 in VN."}, "notes": ["The spectrum is that of independent particles, without local fields or spin–orbit coupling. The free electrons' damping isn't calculated, but taken as 0.1 eV. The transitions between bands are smeared by 0.1 eV, and their lifetimes, which would smooth peaks and dips, are left out.", "A reflectance is a flat surface's at normal incidence, and the colour is that of its mirror reflection in daylight. They and ε are means over polarisations. The film is free-standing and has that mean ε, and the sunlight is AM1.5G. The sphere is far smaller than the wavelength, and a value for a range is a mean over photon energy. The dip is the lowest clear local minimum from 390 to 750 nm, and its place is only rough.", "The lowest plasmon is taken as the first energy at which ε₁ rises through zero with an ε₂ under 2, or under 5 if that zero is sharp. The strongest peak of energy loss can lie far higher. Over 8 eV ε₁ often grazes zero, so the plasmon can be many eV wide, and another zero could have counted. Its energy hasn't been tested against measurement."], "structure": {"cell": {"a": 4.573, "c": 11.154}, "sites": [["Sr", "2a", 0, 0, 0], ["Sc", "2c", 0, 0.5, 0.25], ["Hf", "2d", 0, 0.5, 0.75], ["Pt", "4e", 0, 0, 0.3788]], "relaxed_in": "r²SCAN", "starting_structure": "a calculated one from the Alexandria database"}, "values": {"unscreened_plasma_energy_of_free_electrons_eV": 2.9, "least_unscreened_plasma_energy_over_polarisations_eV": 2.83, "polarisation_of_plasmon_and_onset": "none, as they are those of the mean ε", "lowest_plasmon_eV": 12.19, "interband_onset_eV": null, "reflectance_percent": {"450 nm": 37, "550 nm": 46, "633 nm": 42, "650 nm": 42}, "permittivity_at_633_nm": {"ε1": 3.2, "ε2": 13}, "dip_in_reflectance": {"wavelength_nm": 630, "reflectance_percent": 42}, "interband_ε2": {"0.5 eV": 68, "0.75 eV": 33, "1 eV": 18, "1.25 eV": 15, "1.5 eV": 16, "2 eV": 13, "3 eV": 6.9, "5 eV": 7.4}, "colour_CIELAB": {"L*": 73, "a*": -6, "b*": 8, "C*": 10}, "sunlight_absorbed_by_an_opaque_piece_percent": 51, "daylight_through_a_10_nm_film_percent": 32, "width_of_hyperbolic_range_eV": 0.0, "absorption_of_a_small_sphere_in_water_um2_per_um3": {"400 to 700 nm": 20, "700 to 1350 nm": 8.5}, "mean_interband_ε2_from_800_to_2500_nm": 27}, "ground_state": {"method": "r²SCAN", "program": "dft", "energy_above_hull_meV_per_atom": 49, "magnetic_order": "none"}, "notes_on_the_results": {"notes": ["The free electrons' plasma energy is 2.90 eV (2.9 across c and 2.8 along c). The mean ε₁ first rises through zero at 1.22 eV, but with an ε₂ of 16 that is too damped to count as a plasmon. The lowest zero that is sharp, or has little loss, is the plasmon at 12.19 eV.", "Up to 8 eV, the mean ε₂ of the transitions between bands has a local peak of 9.6 at 4.4 eV. It is already over 1 at 0.3 eV, the lowest energy that is looked at, so no onset is given. A clear window, in which it stays under 1 just above the plasmon, is looked for only where the plasmon lies under 5 eV.", "Between 0.5 and 5 eV, a small sphere of it in water absorbs with its most prominent peak at 3.81 eV, where its cross-section for each volume is 38 μm² per μm³ and ε is −2.3 + 5.4i for the polarisation that absorbs most. By 5 eV that cross-section has risen further, to 48. The sphere's plasmon needs ε₁ near −3.5 and a small ε₂.", "From 2.25 eV to 3.99 eV, ε₁ is negative for one polarisation and positive for another, and that is the widest of several such stretches. But to count as hyperbolic it has to be larger in size than ε₂ in both, and no such range is 0.05 eV wide. Within that stretch it comes nearest at 3.68 eV, where ε is 5.3 + 6.2i across c and −4.0 + 6.9i along c."]}, "run_times": {"this_property": ["r²SCAN single point with independent-particle optics (5 atoms, 512 k-points, 101 bands, k·p interpolation between the k-points): 95 s on 4 vCPUs (AMD EPYC)."]}}